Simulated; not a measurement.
{"formula": "CrFeIr6", "space_group": "P-6m2", "property": "Mössbauer parameters", "of": {"nucleus": "193Ir"}, "method": {"name": "r²SCAN", "program": "dft", "known_error": "These runs use the DFT code's usual PAW data, as the ground state did."}, "notes": ["The hyperfine field rests on the calculated magnetic order, leaves out its orbital and dipolar parts, which can be as large, and isn't given as a value. It has hardly been tested at this nucleus, and may be several times off.", "Spin–orbit coupling is left out, which can move the gradients at and beside Ir. In our tests it moved some heavy elements' by next to nothing, and Bi's in Bi₂Se₃ by over half.", "The gradients are those of the magnetic state, whose order, uneven filling of the orbitals or slight distortion can give a site a gradient or an asymmetry that the structure's symmetry forbids.", "Where the asymmetry is near 1, the signs and Vzz's axis say little.", "A range runs over a site's atoms, which the magnetic state makes differ.", "The remaining notes are on the crystal's structure and ground state.", "r²SCAN puts the magnetic metals Cr, Fe and Co too low in energy beside many of their compounds, so one that has been made can seem unstable, most of all where that element is among its competing phases.", "r²SCAN can give a metal moments that are too large, or that the real one lacks, and can choose the wrong order."], "caution": "Some of these results are doubtful; see the notes after them.", "values": {"sites": {"Ir1": {"isomer_shift_mm_per_s": {"from": 0.47, "to": 0.5}, "quadrupole_splitting_mm_per_s": {"from": -0.45, "to": -0.23}, "Vzz_1e21_V_per_m2": {"from": -2.9, "to": -1.4}, "asymmetry": {"from": 0.2, "to": 0.65}, "Vzz_axis": "at right angles to c", "contact_hyperfine_field_T": null}, "Ir2": {"isomer_shift_mm_per_s": {"from": 0.4, "to": 0.45}, "quadrupole_splitting_mm_per_s": {"from": -0.29, "to": 0.17}, "Vzz_1e21_V_per_m2": {"from": -1.73, "to": 1.09}, "asymmetry": {"from": 0.43, "to": 0.89}, "contact_hyperfine_field_T": null}}, "mean_isomer_shift_mm_per_s": 0.46}, "structure": {"cell": {"a": 5.419, "c": 4.316}, "sites": [["Cr", "1a", 0, 0, 0], ["Fe", "1d", "1/3", "2/3", 0.5], ["Ir", "3j", 0.4978, 0.5022, 0], ["Ir", "3k", 0.835, 0.165, 0.5]], "relaxed_in": "r²SCAN", "starting_structure": "a calculated one from the Open Quantum Materials Database"}, "ground_state": {"method": "r²SCAN", "program": "dft", "energy_above_hull_meV_per_atom": 43, "magnetic_order": "ferrimagnetic"}, "notes_on_the_results": {"notes": ["The parameters are for atoms at rest. Velocities are for the γ ray of 73 keV. The splitting has the sign of eQVzz, for the ground level's tabulated quadrupole moment Q of +751 mb (Stone, IAEA, INDC(NDS)-0833, 2021). A site's number counts its element's sites in the structure's order.", "At Ir1, a coarser mesh of k-points changes the quadrupole splitting by 0.11 mm/s.", "At Ir1 the calculation gives a contact hyperfine field of −51.9 to −5.1 T, counted as positive along the crystal's net spin moment.", "At Ir2, a coarser mesh of k-points changes the quadrupole splitting by 0.04 mm/s.", "At Ir2 the calculation gives a contact hyperfine field of −43.6 to +2.6 T, counted as positive along the crystal's net spin moment.", "By Löwdin's projections in the DFT code, Ir1's d orbitals hold 7.91 electrons, and dxy + dx²−y² − (dxz + dyz)/2 − dz² is +0.01, with z along the axis of Vzz; Ir2's d orbitals hold 7.90 electrons, and dxy + dx²−y² − (dxz + dyz)/2 − dz² is +0.06, with z along the axis of Vzz. These counts move charge from anions to cations, so they compare only between sites with like neighbours, and to about 0.03 electron. A positive imbalance makes Vzz more positive, but uneven p orbitals, which aren't counted, often outweigh it.", "The isomer shift is against Ir metal, from the density at the nucleus by a straight line that is fitted to the measured shifts of 7 sites. So few sites make the known error itself unsure, and five of them are complex ions, which we calculated in salts of our own choice."]}, "run_times": {"this_property": ["r²SCAN single point with electric field gradients (32 atoms, 240 k-points, spin-polarised): 7.0 min on 16 vCPUs (Intel Xeon).", "r²SCAN single point with electric field gradients on a coarser k-mesh as a check (32 atoms, 128 k-points, spin-polarised): 4.1 min on 16 vCPUs (Intel Xeon).", "r²SCAN single point (32 atoms, 432 k-points, spin-polarised): 29 min on 16 vCPUs (AMD EPYC).", "Together these used 11 vCPU-hours."]}}